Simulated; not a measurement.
{"formula": "CaLaAgFeO6", "space_group": "Pc", "property": "band gap and magnetic moments under pressure", "method": {"name": "r²SCAN+U (U = 2.5 eV on Fe), from cells of slightly less and more volume with the shape and atoms relaxed, at 0 K", "program": "dft", "known_error": "In our tests of r²SCAN on nine mostly stiff crystals without moments, the gap's dE/d ln V was on average 1.0 eV from the measured one and its dE/dP 7 meV per GPa, though a soft crystal's error per GPa can be many times that, and those tests say nothing of a magnet's slopes."}, "notes": ["The remaining notes are on the crystal's structure and ground state.", "In our tests on oxides, the gap in r²SCAN with a U missed measured ones by 0.5 eV on average, and was about as often too wide as too narrow.", "r²SCAN+U can choose the wrong magnetic order, or give one to a crystal that really has none."], "caution": "Some of these results are doubtful; see the notes after them.", "values": {"gap_slope_with_pressure_meV_per_GPa": null, "gap_slope_with_log_volume_eV": null, "least_direct_gap_slope_with_log_volume_eV": null, "log_moment_slope_with_log_volume": 0.12, "hydrostatic_bulk_modulus_GPa": 87.4}, "structure": {"cell": {"a": 5.464, "b": 6.32, "c": 9.295, "beta": 127.08}, "sites": [["Ag", "2a", 0, 0.2298, 0], ["Ca", "2a", 0.2656, 0.1642, 0.7504], ["La", "2a", 0.7301, 0.3484, 0.2519], ["Fe", "2a", 0.4927, 0.2127, 0.5092], ["O", "2a", 0.1526, 0.2025, 0.2601], ["O", "2a", 0.2756, 0.389, 0.5472], ["O", "2a", 0.37, 0.0582, 0.0564], ["O", "2a", 0.6566, 0.4113, 0.9512], ["O", "2a", 0.7353, 0.1038, 0.459], ["O", "2a", 0.8583, 0.276, 0.7453]], "relaxed_in": "r²SCAN+U (U = 2.5 eV on Fe)", "starting_structure": "a calculated one from the Materials Project"}, "ground_state": {"method": "r²SCAN+U", "program": "dft", "energy_above_hull_meV_per_atom": 81, "band_gap_eV": 0.7, "magnetic_order": "antiferromagnetic"}, "notes_on_the_results": {"notes": ["With 2% less and more volume (steps of 0.02 in ln V), and the shape and atoms relaxed, in the same magnetic order, the pressure changes by +1.70 and −1.80 GPa, which is a bulk modulus of 87.4 GPa. Each 1% of volume changes a by 0.27%, b by 0.82% and c by 0.08%, and the angles too.", "The r²SCAN+U gap changes by −89 meV when squeezed and by +57 meV when stretched. Those make no single slope. The squeezed side alone gives a dE/d ln V of 4.47 eV and the stretched side 2.83, and neither counts as a result.", "The least direct gap changes by −109 meV when squeezed and by +58 meV when stretched. Those make no single slope. The squeezed side alone gives a dE/d ln V of 5.43 eV and the stretched side 2.88, and neither counts as a result.", "The integral of the spin density's size, which is 0.43 μB per atom, changes by −0.25% when squeezed and by +0.24% when stretched, so d ln m/d ln V is 0.12."]}, "run_times": {"this_property": ["r²SCAN+U relaxation in a fixed cell, 9 runs (40 atoms, 72 k-points, spin-polarised): from 91 s to 4.5 min (both of those: 5 steps) on 16 vCPUs, summing to 31 min.", "r²SCAN+U single point with band energies, 3 runs (40 atoms, 72 k-points, spin-polarised): from 2.3 min (bands at 46 k-points) to 3.7 min (bands at 47 k-points) on 16 vCPUs, summing to 8.5 min.", "Together these used 11 vCPU-hours."]}}